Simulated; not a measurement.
{"formula": "Nb3Ge2", "space_group": "P4/mbm", "property": "relaxed structure and formation energy", "method": {"name": "r²SCAN", "program": "dft", "known_error": "On alloys and other crystals with few anions or none in our tests, it missed measured formation enthalpies by 0.05 eV per atom and volumes by 1.5% on average. Its competing phases and elements may have used one too. Put on one zero, their energies agreed within 0.13 meV per atom in nine of ten, but about one magnetic run in fifty ended in another state."}, "notes": ["A learned potential took the relaxation's first steps, and DFT finished it. No distortion of lower symmetry was looked for, except any that an order of spins or orbitals brings, so the crystal may be unstable against one.", "The hull is built from a list of measured and predicted phases of these elements, in the same method. Most of those were relaxed by a learned potential and then loosely by DFT, which in a few left the potential's cell as it was.", "In our tests the cohesive energies of 22 transition metals missed by 0.4 eV per atom on average, and a compound carries its elements' errors in proportion.", "The states at the Fermi level are averaged over about 0.1 eV.", "A label such as Nb1 counts that element's sites, in the structure's order.", "The formation energy is relative to bcc Nb and diamond Ge.", "Our list of phases has no other structure of this formula, so none was compared."], "values": {"formation_energy_eV_per_atom": -0.493, "energy_above_hull_meV_per_atom": 42, "cohesive_energy_eV_per_atom": 5.9, "band_gap_eV": 0.0, "states_at_fermi_level_per_eV_per_atom": 0.61, "unenhanced_sommerfeld_coefficient_mJ_per_K2_per_mol_of_atoms": 1.44, "density_g_per_cm3": 8.42, "volume_Å3_per_atom": 16.73, "magnetic_order": "none", "dimensions_of_bonding": 3, "is_polar": false, "nearest_neighbours_Å": {"Ge–Ge": 2.57, "Nb–Ge": 2.62}, "neighbours": {"Nb1": "4 Ge at 2.68 Å and 10 Nb (8 at 3.11 and 2 at 3.57 Å)", "Nb2": "6 Ge (2 at 2.62 and 4 at 2.74 Å) and 5 Nb (4 at 3.11 and 1 at 3.26 Å)", "Ge": "1 Ge at 2.57 Å and 8 Nb (2 at 2.62, 2 at 2.68 and 4 at 2.74 Å)"}, "lowest_mixture_of_other_formulas": [{"formula": "Nb5Ge3", "space_group": "I4/mcm", "share_of_atoms": 0.914, "formation_energy_eV_per_atom": -0.555, "structure_is_from": "Alexandria"}, {"formula": "NbGe2", "space_group": "P6_222", "share_of_atoms": 0.086, "formation_energy_eV_per_atom": -0.329, "structure_is_from": "the Materials Project"}], "energy_above_that_mixture_meV_per_atom": 42}, "structure": {"cell": {"a": 6.85, "c": 3.566}, "sites": [["Nb", "2a", 0, 0, 0], ["Nb", "4h", 0.1685, 0.6685, 0.5], ["Ge", "4g", 0.3673, 0.8673, 0]], "relaxed_in": "r²SCAN", "before_relaxation": {"source": "a calculated one from the Open Quantum Materials Database", "space_group": "P4/mbm", "cell": {"a": 6.888, "c": 3.576}, "sites": [["Nb", "2a", 0, 0, 0], ["Nb", "4h", 0.1673, 0.6673, 0.5], ["Ge", "4g", 0.3662, 0.8662, 0]]}}, "notes_on_the_results": {"notes": ["The relaxed crystal is itself among the listed phases, one built by analogy.", "No lower state came from starting with parallel or opposed spins."]}, "run_times": {"relaxation_and_ground_state": ["The learned potential PET-MAD, first guess at the structure, which DFT may not use (10 atoms): 12 s on 4 vCPUs (Intel Xeon).", "r²SCAN single point, 13 runs: from 9 s (10 atoms, 180 k-points, light settings) to 30 s (20 atoms, 96 k-points, spin-polarised, light settings) on 4 vCPUs (AMD EPYC), summing to 3.7 min.", "r²SCAN single point, 4 runs (spin-polarised, light settings): from 9 s (10 atoms, 180 k-points) to 14 s (20 atoms, 96 k-points) on 16 vCPUs (AMD EPYC), summing to 45 s.", "r²SCAN relaxation (10 atoms, 216 k-points, 5 steps): 17 s on 4 vCPUs (AMD EPYC).", "r²SCAN relaxation (10 atoms, 504 k-points, 4 steps): 8 s on 16 vCPUs (AMD EPYC).", "r²SCAN single point with band energies (10 atoms, 252 k-points, bands at 148 k-points): 9 s on 16 vCPUs (AMD EPYC).", "Together these used 33 vCPU-minutes."]}}